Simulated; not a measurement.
{"film": "amorphous In–Ga oxide (In:Ga = 2:1)", "defect": "one added H", "method": "Plane-wave PAW DFT in VASP 6.6.1, with the potentials In_d, Ga_d_GW, Zn, O and H, at 450 eV, in a periodic amorphous cell of about 72 metal atoms, made self-consistent at the one k-point (¼, ¼, ¼). Each run begins with a rough one in PBEsol, which in a charged cell gives a BRMIX warning, as it starts from neutral atoms. Every run is a single point at a structure that r²SCAN relaxed in our DFT code, in a cell that a learned potential had quenched. A defect's structure is a minimum from a search about one site. It needn't be the lowest there, nor its charge the stable one. The cell has one defect for about 100 O, and a uniform background cancels any charge. Its O are matched to the perfect film's by the least movement, which also names any vacant site, and a distance from the defect is from the nearest of that site and its H. r²SCAN and LAK are meta-GGAs, and HSE06 is a screened hybrid. A shift is a core electron's binding energy, as XPS sees it, less its element's mean in the perfect cell. An initial-state shift has no hole, and is that of the depth of r²SCAN's 1s level, for the metals too. A shift with the hole comes from the cost in total energy of taking an electron from one atom's O 1s, In 3d, Ga 2p or Zn 2p shell and out of the cell, while the valence electrons relax, without spin, and the atoms and the other core electrons are held. That cost less the 1s level's depth is set against its mean over eight O, or two atoms of that metal, drawn at random from the perfect cell, and the difference is added to the initial-state shift. A defect's cell is aligned with the perfect one on the levels of the half of the atoms that lie furthest from the defect. The atoms described are any hydroxyl's O, the nearest metal to any H on metal and, where electrons are trapped, the nearby metal or pair of metals whose spheres gain most s electrons in r²SCAN. Beside an H, those must also match the metals that hold the electrons in our DFT code. If that leaves no O or no metal, the most changed one is added, which is that within 4 Å whose 1s level the defect moves most, up or down. In, Ga and Zn count as bonded to O within 2.65, 2.35 and 2.5 Å, and to H within 2.45, 2.2 and 2.25, and H to O within 1.3.", "film's_making": "The film is modelled by 8 cubic, periodic and stoichiometric cells of 180 atoms, with no surface and no hydrogen of their own. A learned potential cooled each from a melt, at 10 K/ps from 1,900 to 700 K, at no pressure. r²SCAN relaxed the cells to zero pressure, though a cube keeps a shear stress of about 1 GPa, and aged them: it put a vacancy (neutral, and +2) or a proton at each O, or a hydride beside each metal atom, relaxed, undid that and relaxed again, and kept any form that was over 0.04 eV lower with no O–O or metal–metal bond. A wider search can still find lower ones. A sputtered or ALD film isn't made so, and its structure may differ.", "known_errors": "An initial-state shift can have the wrong sign beside a defect: in our first 450 or so defects, r²SCAN's hole added 0.4 to 1.0 eV at a hydroxyl, and took 0.3 to 1.0 eV from a metal with trapped electrons, 0.2 ± 0.1 from a hydride's metal and 0.1 ± 0.2 from an O beside a vacancy. Beside a charged defect that was alone, with no free carriers, the shifts would be roughly 0.2 eV higher for each positive charge and lower for each negative one, which can be 100% of them, and that isn't added. The few drawn atoms leave the zero of the shifts with a hole unsure by about 0.04 eV, or 8% of a shift of 0.5 eV. In five defects' cells, a cutoff of 600 eV or four k-points moved r²SCAN's shifts by at most 0.01 eV, or 2% of their mean size. Between gases, such shifts were within about 5% of those of PySCF with all electrons, though each metal had only two or three gases. No larger cell was tried, and no second code has repeated a film.", "lab_check": "Against hydroxyls' measured O 1s shifts in eight crystalline hydroxides and oxyhydroxides, r²SCAN's were 14% (0.16 eV) off on average, mostly too small, which passes our bar of 25%. LAK's and HSE06's were 12% off. In amorphous InGaZnO₄, ZnGa₂O₄ and ZnAl₂O₄, seven separations of O 1s from a metal's line, less the same in that metal's own oxide, were 92% (0.23 eV) off in r²SCAN, which misses that bar, though the sources themselves scatter by 0.1 to 0.3 eV. The shifts of metal–metal bonds in GaSe and InSe had the right sign and were 33% too small, but are too few for a test. No shift at a vacancy or a hydride was checked.", "series": "XPS shifts: added H atoms in amorphous In–Ga oxide (In:Ga = 2:1)", "cell": {"name": "cell 6, site 120, from a search of the whole cell", "atoms_with_no_defect": "In48 Ga24 O108", "side_Å": 13.28, "film's_density_g/cm³": 6.44}, "charge": "−1", "hydrogen_is": "a hydroxyl", "atoms_within_4_Å_of_the_defect_or_described_below,_by_their_numbers_in_this_cell,_xyz_in_Å": "H 180: 0.00 0.00 0.00; O 136: 0.39 -0.86 0.24; O 177: 0.40 1.98 0.09; In 22: 1.78 -0.87 1.96; In 39: -0.44 -2.85 0.15; Ga 69: 2.09 1.87 -0.72; O 85: 2.86 0.21 -0.82; In 44: 1.73 -1.06 -2.18; In 23: 0.50 2.06 2.28; In 20: -0.12 0.90 -3.04; O 119: -0.04 0.28 3.30; O 84: -2.15 -2.42 -0.91; O 176: 2.39 1.13 2.13; O 120: -2.78 0.62 1.98; O 124: 1.13 -2.87 1.64; O 175: -2.09 0.07 -2.98; In 42: -3.32 -0.77 -1.32; In 16: -0.68 3.58 -0.71; O 149: 0.58 -2.90 -2.40; O 170: -1.28 2.74 -2.59", "about_this_form": ["Unlike most, this form came from a search of the whole cell, and its H lies within 3.5 Å of the site.", "Its H is bonded as at charge +1, and metals nearby trap the two further electrons. Except in Ga-rich films with no In, such forms nearly always lie over their site's form at +1 in HSE06, even with the Fermi level at the conduction edge.", "The film doesn't go back once this defect is undone, so its changes include a lasting rearrangement."], "atoms": [{"line": "O 1s of atom 136", "is": "a hydroxyl's O", "neighbours_(and_how_many_O_each_metal_has)": "In at 2.16 Å (5 O), In at 2.21 Å (6 O); H at 0.971 Å", "from_the_defect_Å": 0.97, "in_the_perfect_film": "In at 2.08 Å (5 O), In at 2.16 Å (5 O), In at 2.20 Å (6 O)", "moved_from_there_Å": 0.65, "initial-state_shift_in_r²SCAN_eV": 0.8, "of_which_the_change_from_the_perfect_film_eV": 0.92, "shift_with_the_hole_eV": {"r²SCAN": 1.38, "LAK": 1.49, "HSE06": 1.39}}, {"line": "In 3d of atom 20", "is": "a metal with a share of the trapped electrons", "neighbours": "O at 2.09, 2.13 and 2.23 Å; nearest metal In at 2.83 Å", "from_the_defect_Å": 3.17, "in_the_perfect_film": "O at 2.06, 2.08, 2.11, 2.16 and 2.22 Å; nearest metal In at 3.16 Å", "moved_from_there_Å": 0.32, "s_electrons_gained_in_r²SCAN": 0.17, "initial-state_shift_in_r²SCAN_eV": 0.2, "of_which_the_change_from_the_perfect_film_eV": 0.17, "shift_with_the_hole_eV": {"r²SCAN": -0.47, "LAK": -0.49, "HSE06": -0.51}}, {"line": "In 3d of atom 44", "is": "a metal with a share of the trapped electrons", "neighbours": "O at 2.16, 2.18, 2.18 and 2.21 Å; nearest metal In at 2.83 Å", "from_the_defect_Å": 2.98, "in_the_perfect_film": "O at 2.04, 2.06, 2.08, 2.17 and 2.45 Å; nearest metal Ga at 3.22 Å", "moved_from_there_Å": 0.41, "s_electrons_gained_in_r²SCAN": 0.06, "initial-state_shift_in_r²SCAN_eV": 0.39, "of_which_the_change_from_the_perfect_film_eV": 0.35, "shift_with_the_hole_eV": {"r²SCAN": -0.16, "LAK": -0.19, "HSE06": -0.19}}], "other_atoms_within_4_Å": {"columns": "the atom (and its neighbours), its distance from the defect in Å, its initial-state shift in r²SCAN, and the change in that from the perfect film, in eV", "rows": ["O 177 (In2Ga) 2.02 0.69 0.34", "In 22 (6 O) 2.78 0.53 0.02", "In 39 (5 O) 2.89 0.22 0.18", "Ga 69 (4 O, was 5 O) 2.89 0.22 -0.30", "O 85 (InGa2, was In2Ga2) 2.98 -0.25 -0.52", "In 23 (5 O) 3.11 -0.04 -0.01", "O 119 (In3Ga) 3.31 0.33 -0.26", "O 84 (In3) 3.37 0.28 0.10", "O 176 (In2Ga, was In2Ga2) 3.40 -0.24 -0.45", "O 120 (In2Ga) 3.47 -0.09 -0.02", "O 124 (In4) 3.49 0.04 0.08", "O 175 (In3Ga) 3.64 -0.16 -0.11", "In 42 (5 O) 3.65 0.13 0.09", "In 16 (5 O) 3.71 0.29 0.26", "O 149 (In2Ga) 3.81 0.62 0.25", "O 170 (In3Ga) 3.99 0.12 0.09"]}, "initial-state_shifts_in_r²SCAN_of_the_cell's_107_O_other_than_a_hydroxyl's": {"mean_change_from_the_perfect_film_of_the_10_within_4_Å_eV": -0.05, "greatest_eV": {"here": 0.77, "at_the_same_sites_in_the_perfect_film": 0.8}, "number_over_+0.8_eV": {"here": 0, "at_the_same_sites_in_the_perfect_film": 0}}, "rough_addition_to_the_shifts_beside_the_defect_if_it_were_alone,_with_no_background_or_free_carriers,_as_a_point_charge_in_the_film's_calculated_static_permittivity_eV": -0.17, "mean_seconds_for_one_hole_on_16_vCPUs,_with_the_last_two_starting_from_r²SCAN's_orbitals": {"the start in PBEsol": 281, "r²SCAN": 437, "LAK": 575, "HSE06": 2493}, "run_times": ["r²SCAN ground state, with core levels and field gradients, in VASP, 2 runs (180 to 181 atoms): 545 to 621 s each on 16 vCPUs (AMD EPYC, Intel Xeon).", "single points with a core hole in r²SCAN, then LAK, then HSE06, in VASP, 3 runs (181 atoms): 3,560 to 3,918 s each on 16 vCPUs (AMD EPYC, Intel Xeon).", "LAK ground state, with core levels and field gradients, in VASP (181 atoms): 828 s on 16 vCPUs (AMD EPYC).", "HSE06 ground state, with core levels and field gradients, in VASP (181 atoms): 3,443 s on 16 vCPUs (AMD EPYC)."]}